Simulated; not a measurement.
{"formula": "CsTl2Sc3F12", "space_group": "R-3m", "property": "refractive index and optical absorption", "method": {"name": "r²SCAN with spin–orbit coupling, by independent particles, with the shift that would give HSE06's gap without the coupling, and without excitons, local fields or phonons", "program": "dft", "known_error": "In our tests it missed 15 measured gaps of compounds of Tl, Pb or Bi by 0.4 eV on average, mostly too low, and eight refractive indices were 4% too high."}, "notes": ["Each transition is smeared by 0.1 eV, which limits how well an onset is placed.", "In our tests on five halides of Tl or Pb, HSE06's gap with the coupling was 0.4 to 1.0 eV narrower than the measured one.", "The remaining notes are on the crystal's structure and ground state.", "The gap of a halide in r²SCAN is typically 25 to 35% too narrow, by our tests.", "With spin–orbit coupling a gap in r²SCAN is usually too narrow, so it needn't be nearer the real one than the gap without."], "structure": {"cell": {"a": 7.797, "c": 19.421}, "sites": [["Cs", "3a", 0, 0, 0], ["Tl", "6c", 0, 0, 0.3557], ["Sc", "9d", 0.5, 0, 0.5], ["F", "18h", 0.1209, 0.8791, 0.1481], ["F", "18h", 0.1343, 0.8657, 0.734]], "relaxed_in": "r²SCAN", "starting_structure": "a calculated one from the Alexandria database"}, "values": {"refractive_index_at_long_wavelengths": 1.57, "electronic_permittivity": 2.45, "refractive_index_at_589_nm": 1.58, "refractive_index_at_589_nm_by_polarisation": {"across c": 1.57, "along c": 1.61}, "birefringence_at_long_wavelengths": 0.037, "birefringence_at_589_nm": 0.038, "abbe_number": 44, "onset_of_direct_absorption_at_1_per_μm_eV": 6.35, "onset_above_band_gap_eV": 0.22, "onset_of_direct_absorption_at_10_per_μm_eV": 6.44, "direct_absorption_at_589_nm_per_μm": 0, "efficiency_of_an_ideal_solar_cell_0.5_μm_thick_by_direct_absorption_percent": 0.0}, "ground_state": {"method": "r²SCAN", "program": "dft", "energy_above_hull_meV_per_atom": 16, "magnetic_order": "none"}, "notes_on_the_results": {"notes": ["Every transition is moved up by 0.90 eV, which without the coupling would make the least direct gap 6.69 eV, as in HSE06. The coupling narrows r²SCAN's least direct gap by 0.34 eV, to 5.46 eV, which the shift makes 6.35 eV. It narrows r²SCAN's band gap by 0.34 eV, and the same change turns the 6.47 eV in HSE06 into 6.13 eV.", "All polarisations reach 1 per μm together, at 6.35 eV.", "Up to 13 eV, the mean ε₂, smoothed by 0.1 eV, has peaks of 2.2 at 6.7 eV, 3.5 at 9.1 eV and 2.2 at 11.7 eV.", "Without the coupling, by the same functional and shift, absorption would reach 1 per μm at 6.73 eV, which is 0.26 eV above its band gap of 6.47 eV; the spread between polarisations would be 0.11 eV; the index at 589 nm would be 1.58; the Abbe number would be 46.4; a film's efficiency would be 0.0%."]}, "run_times": {"this_property": ["r²SCAN single point, 2 runs (18 atoms): 5 s (3×3×3 k-mesh) and 10 s (5×5×5 k-mesh) on 4 vCPUs (AMD EPYC).", "HSE06 single point with band energies (18 atoms, 16 k-points, bands at 3 k-points): 18 s on 16 vCPUs (AMD EPYC).", "r²SCAN+SOC single point with band energies (18 atoms, 3×3×3 k-mesh, with a search for the band edges over many further k-points): 9 s on 16 vCPUs (Intel Xeon).", "r²SCAN+SOC single point with independent-particle optics (18 atoms, 50 k-points, 3,200-point k-mesh for the optics, 326 bands): 27 min on 16 vCPUs (Intel Xeon).", "r²SCAN single point with independent-particle optics (18 atoms, 50 k-points, 3,200-point k-mesh for the optics, 163 bands): 1.7 min on 16 vCPUs (Intel Xeon).", "r²SCAN single point with independent-particle optics (18 atoms, 4×4×4 k-mesh, 163 bands, k·p interpolation between the k-points): 57 s on 4 vCPUs (AMD EPYC).", "Together these used 7.9 vCPU-hours."]}}